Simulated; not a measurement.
{"formula": "C7H9CuNO7P2", "space_group": "P-1", "property": "relaxed structure and formation energy", "method": {"name": "r²SCAN+rVV10", "program": "dft", "known_error": "On molecular and organic crystals with hydrogen in our tests, none with a Hubbard U, it put 14 formation energies 0.1 eV per atom below their measured enthalpies, and made volumes 5% too small, on average. Its competing phases and elements may have used one too. Put on one zero, their energies agreed within 0.13 meV per atom in nine of ten, but about one magnetic run in fifty ended in another state."}, "notes": ["The hull is built from a list of measured and predicted phases of these elements, in the same method. Most of those were relaxed by a learned potential and then loosely by DFT, which in a few left the potential's cell as it was.", "In our tests the cohesive energies of 22 transition metals missed by 0.4 eV per atom on average, and a compound carries its elements' errors in proportion.", "The formation energy leaves out zero-point energy, which matters with so much hydrogen, and in our tests those of compounds rich in N–H bonds lay 0.06 to 0.19 eV per atom below their measured enthalpies.", "An organic compound can lie far above the hull and still keep, since its bonds change only over high barriers.", "The groups are judged by their atoms' distances, and leave out bonds to metals.", "A label such as H1 counts that element's sites, in the structure's order.", "The formation energy is relative to N₂ molecules, H₂ molecules, fcc Cu, graphite, black P (measured enthalpies usually start from red P or else from white P, which lies higher) and O₂ molecules.", "Our list of phases has no other structure of this formula, so none was compared.", "r²SCAN binds monovalent Cu in oxides too weakly against divalent Cu and the metal, by about 0.1 eV for each Cu atom in our test against measurement. So it makes Cu₂O unstable against CuO and Cu, though the real one is stable.", "Without a U, the gap in r²SCAN+rVV10 of a compound with moments on an open d shell can be several times too narrow.", "r²SCAN+rVV10 can choose the wrong magnetic order, or give one to a crystal that really has none."], "caution": "Some of these results are doubtful; see the notes after them.", "values": {"formation_energy_eV_per_atom": -0.749, "energy_above_hull_meV_per_atom": 208, "cohesive_energy_eV_per_atom": 4.86, "band_gap_eV": 1.76, "gap_is_direct": true, "least_direct_gap_eV": 1.76, "density_g_per_cm3": 2.35, "volume_Å3_per_atom": 9.03, "magnetic_order": "antiferromagnetic", "kind_of_order_is_decided_in_this_method": true, "net_moment_μB_per_formula_unit": 0.0, "covalent_groups_of_non_metals_per_formula_unit": {"C7H9NO7P2": 1}, "dimensions_of_bonding": 1, "is_polar": false, "nearest_neighbours_Å": {"H–O": 0.97, "N–H": 1.03, "H–C": 1.08, "C–C": 1.37, "C–O": 1.42, "P–O": 1.49, "Cu–O": 1.93}, "neighbours": {"N": "1 H at 1.03 Å and 2 C at 1.34 Å (C–N–C 122°)", "H1": "1 N at 1.03 Å, facing 1 O at 2.17 Å (N–H···O 124°)", "H2, H3, H5, H6, H7 and H9": "1 C at 1.08 to 1.09 Å", "H4": "1 O at 0.98 Å, facing 1 O at 1.77 Å (O–H···O 164°)", "H8": "1 O at 0.97 Å, facing 1 N at 3.00 Å (O–H···N 130°, beyond van der Waals contact)", "Cu": "5 O (4 at 1.93 to 2.02 and 1 at 2.27 Å) and 1 Cu at 2.78 Å [CuO₅ square pyramid]", "C1 and C6": "1 H at 1.08 Å and 2 C at 1.37 to 1.40 Å (C–C–C 120°)", "C2 and C4": "1 H at 1.08 to 1.09 Å, 1 N at 1.34 Å and 1 C at 1.37 to 1.38 Å (N–C–C 120°)", "C3": "3 C (1 at 1.39, 1 at 1.40 and 1 at 1.50 Å)", "C5": "2 H at 1.09 Å (108° apart) and 2 C at 1.50 and 1.54 Å (C–C–C 119°)", "C7": "1 O at 1.42 Å, 1 C at 1.54 Å (O–C–C 108°) and 2 P at 1.82 and 1.87 Å", "P1 and P2": "3 O at 1.49 to 1.59 Å and 1 C at 1.82 to 1.87 Å", "O1": "1 P at 1.53 Å and 2 Cu at 2.02 and 2.27 Å", "O2, O4 and O5": "1 P at 1.52 to 1.56 Å and 1 Cu at 1.93 to 1.99 Å (P–O–Cu 114 to 122°)", "O3": "1 H at 0.98 Å and 1 C at 1.42 Å", "O6": "1 P at 1.49 Å", "O7": "1 H at 0.97 Å and 1 P at 1.59 Å"}, "lowest_mixture_of_other_formulas": [{"formula": "NH4(H3PO4)(H2PO4)", "space_group": "P2_1/c", "share_of_atoms": 0.37, "formation_energy_eV_per_atom": -1.438, "structure_is_from": "the Materials Project"}, {"formula": "C", "share_of_atoms": 0.241}, {"formula": "CH5PO3", "space_group": "P2_1/c", "share_of_atoms": 0.185, "formation_energy_eV_per_atom": -1.091, "structure_is_from": "the Materials Project"}, {"formula": "(NH4)4P4O12", "space_group": "Cmce", "share_of_atoms": 0.167, "formation_energy_eV_per_atom": -1.334, "structure_is_from": "the Materials Project"}, {"formula": "Cu", "share_of_atoms": 0.037}], "energy_above_that_mixture_meV_per_atom": 208}, "structure": {"cell": {"a": 5.36, "b": 9.699, "c": 10.448, "alpha": 108.72, "beta": 100.15, "gamma": 101.27}, "sites": [["N", "2i", 0.0576, 0.1523, 0.2098], ["H", "2i", -0.0061, 0.9451, 0.7706], ["H", "2i", 0.0842, 0.5164, 0.7159], ["H", "2i", 0.0778, 0.602, 0.1394], ["H", "2i", 0.1332, 0.2406, 0.7713], ["H", "2i", 0.1991, 0.7641, 0.681], ["H", "2i", 0.2852, 0.5355, 0.0343], ["H", "2i", 0.3137, 0.0719, 0.0966], ["H", "2i", 0.2825, 0.4194, 0.4794], ["H", "2i", 0.4513, 0.3095, 0.0535], ["Cu", "2i", 0.2392, 0.9357, 0.4908], ["C", "2i", 0.0116, 0.3966, 0.2435], ["C", "2i", 0.0566, 0.7381, 0.7372], ["C", "2i", 0.1969, 0.4184, 0.1678], ["C", "2i", 0.2367, 0.1683, 0.1367], ["C", "2i", 0.2529, 0.5612, 0.1388], ["C", "2i", 0.3105, 0.3018, 0.1151], ["C", "2i", 0.4929, 0.6929, 0.2347], ["P", "2i", 0.4168, 0.8682, 0.2196], ["P", "2i", 0.4315, 0.2749, 0.5795], ["O", "2i", 0.1872, 0.1407, 0.5073], ["O", "2i", 0.1865, 0.8861, 0.291], ["O", "2i", 0.2823, 0.3322, 0.8143], ["O", "2i", 0.3321, 1.0038, 0.6919], ["O", "2i", 0.3316, 0.7436, 0.4783], ["O", "2i", 0.3451, 0.849, 0.0696], ["O", "2i", 0.3578, 0.4239, 0.5727]], "relaxed_in": "r²SCAN+rVV10", "before_relaxation": {"source": "a measured one from the Crystallography Open Database", "space_group": "P-1", "cell": {"a": 5.506, "b": 9.82, "c": 9.839, "alpha": 94.13, "beta": 103.16, "gamma": 102.49}, "sites": [["N", "2i", 0.0432, 0.2386, 0.2253], ["H", "2i", 0.002, 0.846, 0.76], ["H", "2i", 0.0619, 0.4646, 0.702], ["H", "2i", 0.0977, 0.6954, 0.1473], ["H", "2i", 0.1736, 0.1901, 0.7757], ["H", "2i", 0.1756, 0.6944, 0.6658], ["H", "2i", 0.264, 0.6539, 0.0496], ["H", "2i", 0.2801, 0.2026, 0.112], ["H", "2i", 0.3438, 0.4101, 0.4674], ["H", "2i", 0.4123, 0.429, 0.0743], ["Cu", "2i", 0.2296, 0.9395, 0.491], ["C", "2i", 0.0095, 0.4691, 0.2596], ["C", "2i", 0.0583, 0.667, 0.7191], ["C", "2i", 0.1873, 0.5103, 0.1796], ["C", "2i", 0.2138, 0.2721, 0.1492], ["C", "2i", 0.2461, 0.6577, 0.1456], ["C", "2i", 0.2906, 0.4057, 0.126], ["C", "2i", 0.4844, 0.7636, 0.2388], ["P", "2i", 0.4195, 0.9393, 0.2233], ["P", "2i", 0.4336, 0.2566, 0.5725], ["O", "2i", 0.189, 0.1382, 0.5109], ["O", "2i", 0.1948, 0.945, 0.2882], ["O", "2i", 0.3035, 0.2477, 0.8206], ["O", "2i", 0.332, 0.9561, 0.6976], ["O", "2i", 0.338, 0.7644, 0.4821], ["O", "2i", 0.346, 0.9566, 0.0679], ["O", "2i", 0.3815, 0.4011, 0.5545]]}}, "measured": ["The calculation began from the structure of COD 7239161 (Ma et al., RSC Advances, 2013, doi:10.1039/c3ra43137a)."], "notes_on_the_results": {"notes": ["DFT reaches this structure both by itself and after a learned potential has taken the relaxation's first steps. No distortion of lower symmetry was looked for, except any that an order of spins or orbitals brings, so the crystal may be unstable against one.", "The crystal's relaxation moved far from the starting structure.", "Its cell's c ends 6% longer than in the measured structure from which it began, which is beyond the usual error.", "Through its 5 O, Cu shares an edge with 1 Cu, and corners with 5 P. Through its 3 O, P1 shares corners with 2 Cu. Through its 3 O, P2 shares corners with 3 Cu. That count leaves out N and C.", "The strongest bonds, judged by their lengths, form chains, and the shortest contact between those is H–O at 2.13 Å. Between atoms other than H it is O–O at 2.86 Å.", "The band gap is direct, at the zone-boundary point k = (0, 0, 0.5). The conduction bands are as low at the zone-boundary point k = (0.5, 0, 0), to within 0.01 eV. Here k is in the reciprocal axes of the conventional cell."]}, "run_times": {"relaxation_and_ground_state": ["The learned potential PET-MAD, first guess at the structure, which DFT may not use (54 atoms): 60 s on 4 vCPUs (AMD EPYC).", "r²SCAN+rVV10 single point, 30 runs: from 9 s (54 atoms, 16 k-points, light settings) to 39 s (108 atoms, 20 k-points, spin-polarised, light settings) on 16 vCPUs (AMD EPYC), summing to 11 min.", "r²SCAN+rVV10 relaxation, 7 runs (spin-polarised): from 30 s (54 atoms, 24 k-points, 2 steps) to 3.5 min (108 atoms, 12 k-points, 19 steps) on 16 vCPUs, summing to 11 min.", "r²SCAN+rVV10 single point with band energies, 2 runs (54 atoms, 96 k-points, spin-polarised): 2.2 min (bands at 29 k-points) and 2.6 min (bands at 82 k-points) on 16 vCPUs (AMD EPYC).", "Together these used 7.0 vCPU-hours."]}}